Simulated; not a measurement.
{"title": "Selective deposition: the packing of a layer of SiMe₃(OMe) [methoxytrimethylsilane] on bare Ru(0001)", "series": [{"series": "Selective deposition: a layer of SiMe₃(OMe) [methoxytrimethylsilane] on each surface", "what_changes": "the surface"}, {"series": "Selective deposition: a layer of each inhibitor on bare Ru(0001)", "what_changes": "the inhibitor"}], "layer": "a layer of SiC₄H₁₁O from SiMe₃(OMe), held by C–Ru and O–Ru bonds", "equation": "SiMe₃(OMe) → SiC₄H₁₁O* + ½ H₂", "notation": "A star marks what is bound to the surface.", "method": {"slab": "The slab was cut from the bulk crystal, with 4 atomic layers. The lowest 2 are held at the bulk's places. Its pattern was then repeated in a wider cell. For this record DFT relaxed all but the 50 held atoms of the slab's 100 (Ru₁₀₀), in a periodic cell of 13.49 by 13.49 Å at 120° (1.57 nm²) that is 25 Å high.", "dft": "Plane-wave PAW DFT, with a cutoff of 540 eV (around which the plane waves fade out), a 2×2 mesh of k-points shifted from Γ by 0.5 and 0.5 of a step, Gaussian smearing of 0.2 eV and a dipole correction. Each gas is one molecule in a box, at the same cutoff. Structures were converged on r²SCAN+rVV10's own forces, nearly always to 0.04 eV/Å, and to 0.1 unless a doubt says otherwise, by our optimiser, in which a learned potential only chooses the next point. Each energy is then a single point with a search for lower electronic states, magnetic ones included. The values in optB88-vdW, rev-vdW-DF2 and RPBE are such single points on r²SCAN+rVV10's structures, and not those methods' own minima or saddles. RPBE has no dispersion term, so can put a state that dispersion binds, as it does a large adsorbed molecule, far too high.", "form": "Its form is the product of a first reaction on the clean face: scission of one of its C–H bonds. Our rule on r²SCAN+rVV10's rates picked it as the likeliest to last, of the forms that were calculated. The hydrogen that it leaves on the face is taken to go as H₂, with no barrier calculated. The fragment may well go on to lose more, which this layer leaves out.", "search": "Molecules were added one at a time, from 501 starts in all, which the potential PET-MAD (PET-MAD-S 1.6, learned from r²SCAN without spin), with D3(BJ) added, relaxed and ranked. The molecules could change their sites, and evenly spaced starts were tried too. The best were also annealed from 450 K with a second learned potential. At each listed coverage DFT took a few steps from the best few of each search, and relaxed the lowest. A lower packing may exist."}, "known_errors": ["This method's transition states missed our check against measurements: r²SCAN+rVV10 put 18 of 19, mostly of small molecules on silicon and metals, lower against the gas than experiments do, and was off by 0.38 eV on average (76% of their mean size, or 3.7 decades in a rate at 250 °C), and rev-vdW-DF2 by 0.30 eV (59%). A second check judged r²SCAN+rVV10's mean errors by pass marks that we fixed beforehand. Its measurements are mostly of small molecules, and its desorptions mostly of weakly bound ones, near 200 K. The 55 free-energy barriers to desorption from metals were 22% off, mostly too high, which passes, but is no better than guessing one value for all (rev-vdW-DF2 was 30% off, mostly too low, and misses). Without Au and Ag r²SCAN+rVV10's error is 32%, which would miss. The 31 on bare oxides and graphite were 18% off, which passes (rev-vdW-DF2 was 29% off, and misses). The 20 prefactors of desorption were 1.5 decades off, mostly too high, which only just passes, but is no better than guessing one value for all. The 16 free-energy barriers to a first reaction on metals were 26% off, mostly too low, which misses (rev-vdW-DF2 was 26% off, mostly too low, and misses). The 14 free-energy barriers to a layer's decomposition on metals were 51% off, mostly too high, which misses, and is no better than guessing one value for all (rev-vdW-DF2 was 50% off, and misses). The worst was four times too high, in a perfect layer that left its fragments no free site, and 3 more layers gave no value. The 10 chances that a precursor reacts at a collision were 4.2 decades off, too high in 8, which misses, and is no better than guessing one value for all (rev-vdW-DF2 was 4.0 decades off, too high in 8, and misses). About half of those references are our estimates from the dose that saturates a face, whereas the calculation is for its best site. The 12 chances that H₂ or CH₄ reacts at a collision with a metal were 1.6 decades off, too high in 12, which passes (rev-vdW-DF2 was 1.0 decades off, too high in 10, and passes). The 43 full layers' densities were 27% off, which misses. On metals the outcome was right for 42 of 43 molecules that react on heating, and 18 of 27 that leave whole, which misses. Another 5 of its slowest cases hadn't ended. No rate was checked for a precursor of Mo, Ru or Hf, on a native oxide, or for any precursor on a layer.", "Of 30 random early layers that were searched again, twice as hard and from another seed, 28 (nine on conductors) were compared in r²SCAN+rVV10, as the other two had since been given another form. The full layer's count changed in 10 (36%), by one molecule in seven and by two in three, so its density is rough. At the same coverage the mean energy of adding moved by 0.05 eV on average (4% of its mean size), either way. The first molecule's moved by over 0.1 eV in five, and by 0.69 eV (32%) at most.", "Every molecule takes one form, that of the first on the clean face, and counts only if it lies about as close to the face as that. Later reactions, such as further bonds to the face or cross-links, are left out, as are the barriers to adding each molecule. The cell holds a whole number of molecules, so the density comes in steps of 0.63 per nm². A real layer has disorder and gaps that so small a cell can't show.", "Energies are electronic ones, extrapolated to no smearing, with no zero-point, thermal or entropy terms and no spin–orbit coupling. They hold for this slab and coverage, and the slab's size wasn't varied for this case.", "These are calculated steps on ideal slabs, and no forecast of whether or where a film grows, even where the methods agree. A rule that we built on such steps called 22 of 50 published cases of selective deposition rightly (44%), where always saying “no selectivity” gets 25."], "coverages": {"about": "An energy of adding is the equation's, for each molecule that was added since the row before, and is negative where that is favourable. Heights are those of each molecule's top atom above the clean face's four highest heavy atoms. The hidden share and the widest opening (a circle's diameter) are of the molecules' van der Waals spheres, seen from straight above. The spacing is the mean distance to the nearest molecule's foot. Charges are Bader's, for each molecule's largest fragment. All but the energies are r²SCAN+rVV10's.", "in_order": [{"molecules": 0, "per_nm2": 0.0, "dipole_e_Å": 0.04, "work_function_eV": 5.14}, {"molecules": 1, "per_nm2": 0.6, "bonds_to_the_face": {"C–Ru": {"for_each_molecule": 3.0, "mean_Å": 2.32}, "O–Ru": {"for_each_molecule": 1.0, "mean_Å": 2.24}}, "heights_Å": [5.3], "spacing_Å": 13.5, "hidden_share": 0.23, "widest_opening_Å": 8.5, "charge_e": -0.33, "dipole_e_Å": 0.83, "work_function_eV": 4.23}, {"molecules": 2, "per_nm2": 1.3, "bonds_to_the_face": {"C–Ru": {"for_each_molecule": 3.0, "mean_Å": 2.21}, "O–Ru": {"for_each_molecule": 1.0, "mean_Å": 2.22}, "Si–Ru": {"for_each_molecule": 0.5, "mean_Å": 2.37}}, "heights_Å": [4.5, 5.3], "spacing_Å": 6.2, "hidden_share": 0.48, "widest_opening_Å": 6.7, "charge_e": -0.35, "dipole_e_Å": 1.19, "work_function_eV": 3.81}, {"molecules": 3, "per_nm2": 1.9, "bonds_to_the_face": {"C–Ru": {"for_each_molecule": 3.0, "mean_Å": 2.18}, "O–Ru": {"for_each_molecule": 1.0, "mean_Å": 2.22}, "Si–Ru": {"for_each_molecule": 0.7, "mean_Å": 2.37}}, "heights_Å": [4.5, 4.5, 5.3], "spacing_Å": 6.1, "hidden_share": 0.73, "widest_opening_Å": 3.4, "charge_e": -0.36, "dipole_e_Å": 1.43, "work_function_eV": 3.52}, {"molecules": 4, "per_nm2": 2.5, "is": "the full layer", "bonds_to_the_face": {"Si–Ru": {"for_each_molecule": 0.5, "mean_Å": 2.36}, "C–Ru": {"for_each_molecule": 2.5, "mean_Å": 2.16}, "O–Ru": {"for_each_molecule": 1.0, "mean_Å": 2.26}}, "heights_Å": [4.5, 4.6, 5.3, 5.4], "spacing_Å": 5.6, "hidden_share": 0.92, "widest_opening_Å": 1.0, "charge_e": -0.4, "dipole_e_Å": 1.74, "work_function_eV": 3.16}, {"molecules": 5, "per_nm2": 3.2, "is": "one more than the full layer", "bonds_to_the_face": {"C–Ru": {"for_each_molecule": 2.8, "mean_Å": 2.3}, "O–Ru": {"for_each_molecule": 0.2, "mean_Å": 2.33}, "Si–Ru": {"for_each_molecule": 0.2, "mean_Å": 3.03}}, "heights_Å": [5.3, 5.4, 5.5, 5.5, 5.8], "spacing_Å": 4.6, "hidden_share": 0.98, "widest_opening_Å": 0.7, "charge_e": -0.43, "dipole_e_Å": 1.97, "work_function_eV": 2.88}]}, "full_layer": {"criterion": "By our own criterion the layer is full once further molecules would each gain over 0.9 eV less than the first, on average. That is, roughly and within bounds of our own, how much more weakly a molecule could bind and still be taken up and stay at 200 °C.", "molecules": 4, "per_nm2": 2.5, "count_by_each_method_among_the_listed_coverages": {"r²SCAN+rVV10": 4, "rev-vdW-DF2": 4, "optB88-vdW": 4, "RPBE": 3}}, "values": [{"quantity": "the energy of adding the first molecule", "eV": {"r²SCAN+rVV10": -1.23, "rev-vdW-DF2": -0.97, "optB88-vdW": -0.93, "RPBE": 0.6}, "agreement": "The slab's 3 methods with dispersion agree on the sign, and span 0.30 eV, or 24% of r²SCAN+rVV10's value. RPBE, without dispersion, has the opposite sign to r²SCAN+rVV10."}, {"quantity": "the mean energy of adding a molecule, up to the full layer"}], "notes": ["On a 3×3 mesh of k-points, r²SCAN+rVV10 moves the first molecule's energy by +0.02 eV (2%).", "On a 3×3 mesh of k-points, r²SCAN+rVV10 moves the full layer's mean energy by +0.02 eV (2%)."], "structure": {"about": "The full layer as r²SCAN+rVV10 relaxed it, in Å, without the hydrogens on carbon. The vacuum lies along +z.", "cell_in_the_plane": [[13.49, 0.0], [-6.74, 11.68]], "molecules": ["Si 10.45 0.88 14.66; C 8.03 1.48 13.76; C 9.89 -0.41 15.92; C 10.44 2.54 15.57; C 13.15 1.00 15.42; O 12.14 0.54 14.53", "Si -0.51 6.25 15.35; C -0.06 4.97 14.07; C 0.62 6.04 16.84; C -2.27 6.34 15.92; C 0.20 8.85 15.44; O -0.08 7.71 14.63", "Si 6.97 8.11 15.37; C 7.87 9.10 14.08; C 6.66 9.21 16.86; C 7.71 6.52 15.99; C 4.34 7.55 15.50; O 5.46 7.85 14.67", "Si 4.68 2.42 14.67; C 5.49 4.76 13.83; C 3.07 3.09 15.41; C 5.91 2.53 16.12; C 3.75 -0.08 15.51; O 4.38 0.73 14.54"], "atoms_of_the_face_that_they_are_bonded_to": "Ru 12.18 0.76 12.34; Ru 9.49 0.76 12.50; Ru 6.74 0.76 12.36; Ru 4.06 0.73 12.34; Ru 8.11 3.12 12.33; Ru 5.33 3.16 12.52; Ru 6.72 5.42 12.33; Ru 4.05 5.47 12.30; Ru 1.34 5.44 12.29; Ru -1.31 5.44 12.35; Ru 8.09 7.81 12.34; Ru 5.36 7.80 12.35; Ru -0.01 7.83 12.35; Ru 6.77 10.11 12.27"}, "run_times": ["search for a layer's packing with the learned potential PET-MAD and D3(BJ), 7 runs (117 to 219 atoms): 282 to 1,893 s each on 32 vCPUs (AMD EPYC, Intel Xeon).", "r²SCAN+rVV10 relaxation, with the learned potential PET-MAD choosing the steps, 3 runs (100 to 151 atoms): 81 to 269 s each on 16 vCPUs (AMD EPYC, Intel Xeon).", "r²SCAN+rVV10 single point, with a search for lower electronic states, 9 runs (100 to 202 atoms): 1,472 to 2,911 s each on 16 vCPUs (AMD EPYC).", "anneals by molecular dynamics, and relaxations with a learned potential, and not DFT, 6 runs (117 to 202 atoms): 41 to 103 s each on one shared H100.", "r²SCAN+rVV10 start of a relaxation, with the learned potential PET-MAD choosing the steps, 29 runs (117 to 202 atoms): 239 to 1,260 s each on 16 vCPUs (AMD EPYC, Intel Xeon).", "r²SCAN+rVV10 relaxation of a molecule in the DFT code, with the learned potential PET-MAD choosing the steps, 2 runs (2 to 18 atoms): 11 to 52 s each on 8 vCPUs (AMD EPYC).", "r²SCAN+rVV10 single point of a molecule in the DFT code, with a search for lower electronic states, 2 runs (2 to 18 atoms): 20 to 48 s each on 8 vCPUs (AMD EPYC).", "search for a layer's weakest molecule with the learned potential PET-MAD and D3(BJ) (168 atoms): 66 s on 16 vCPUs (AMD EPYC).", "rev-vdW-DF2 single point, with a search for lower electronic states, 7 runs (100 to 185 atoms): 567 to 902 s each on 16 vCPUs (AMD EPYC, Intel Xeon).", "optB88-vdW single point, with a search for lower electronic states, 7 runs (100 to 185 atoms): 533 to 1,048 s each on 16 vCPUs (AMD EPYC).", "RPBE single point, with a search for lower electronic states, 7 runs (100 to 185 atoms): 510 to 763 s each on 16 vCPUs (AMD EPYC, Intel Xeon).", "rev-vdW-DF2 single point of a molecule in the DFT code, with a search for lower electronic states, 2 runs (2 to 18 atoms): 18 to 105 s each on 8 vCPUs (AMD EPYC, Intel Xeon).", "optB88-vdW single point of a molecule in the DFT code, with a search for lower electronic states, 2 runs (2 to 18 atoms): 16 to 100 s each on 8 vCPUs (AMD EPYC, Intel Xeon).", "RPBE single point of a molecule in the DFT code, with a search for lower electronic states, 2 runs (2 to 18 atoms): 9 to 34 s each on 8 vCPUs (AMD EPYC, Intel Xeon).", "r²SCAN+rVV10 single point, with a search for lower electronic states, 3 runs (100 to 168 atoms): 842 to 1,025 s each on 32 vCPUs (AMD EPYC)."]}